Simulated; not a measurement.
{"formula": "Na3Y(BO3)2", "space_group": "P2_1/c", "property": "effective masses", "method": {"name": "r²SCAN without spin–orbit coupling or phonons, as the bare bands' conductivity masses, averaged over each edge's carriers at 300 K", "program": "The DFT code and BoltzTraP2 26.3.1", "known_error": "We have no test on bands as narrow as its holes', whose masses depend strongly on the functional, and whose real carriers often hop as small polarons, while in our tests the electrons' masses of 12 semiconductors were 8% off HSE06's."}, "notes": ["A carrier's mass is the harmonic mean over directions.", "The distance to the next band is the least at one k-point, among the states within 0.1 eV of the edge.", "A density-of-states mass gives the effective density of states at 300 K, and can lie under the conductivity mass where a band isn't parabolic.", "Values are capped at 50 mₑ. A heavier mass is only rough, and the interpolation's noise can make it far too light.", "The remaining notes are on the crystal's structure and ground state.", "The gap in r²SCAN is typically 20 to 30% too narrow, by our tests."], "structure": {"cell": {"a": 6.47, "b": 8.485, "c": 11.991, "beta": 118.19}, "sites": [["Na", "4e", 0.0595, 0.203, 0.0699], ["Na", "4e", 0.3297, 0.5559, 0.1134], ["Na", "4e", 0.3987, 0.7001, 0.383], ["Y", "4e", 0.0958, 0.1274, 0.8279], ["B", "4e", 0.1703, 0.0574, 0.3797], ["B", "4e", 0.3626, 0.5882, 0.6241], ["O", "4e", 0.0789, 0.1159, 0.2561], ["O", "4e", 0.1426, 0.5999, 0.8936], ["O", "4e", 0.2358, 0.6914, 0.6577], ["O", "4e", 0.2529, 0.5082, 0.5102], ["O", "4e", 0.2697, 0.1637, 0.4768], ["O", "4e", 0.401, 0.064, 0.7972]], "relaxed_in": "r²SCAN", "starting_structure": "a measured one from the Crystallography Open Database"}, "values": {"electron_mass_mₑ": 0.57, "electron_masses_by_direction_mₑ": {"at 20° from a": 0.51, "along b": 0.59, "at 16° from [101]": 0.61}, "electron_density_of_states_mass_mₑ": 0.56, "effective_density_of_conduction_states_at_300_K_per_cm3": 1.1e+19, "conduction_bottom_at": "Γ", "distance_to_the_next_conduction_band_eV": 0.97, "hole_mass_mₑ": 24, "hole_masses_by_direction_mₑ": {"at 11° from a": 17, "at 11° from the normal to the ab plane": 19, "along b": "over 50"}, "hole_density_of_states_mass_mₑ": 13, "effective_density_of_valence_states_at_300_K_per_cm3": 1.2e+21, "valence_top_at": "Γ", "distance_to_the_next_valence_band_eV": 0.0}, "ground_state": {"method": "r²SCAN", "program": "dft", "energy_above_hull_meV_per_atom": 0, "magnetic_order": "none"}, "notes_on_the_results": {"notes": ["Holes, whose edge lies at Γ: 16.9 mₑ at 11° from a, 19.3 at 11° from the normal to the ab plane and 65 along b, with a harmonic mean of 23.7. Their density-of-states mass, with all bands and valleys, is 13.1 mₑ. At the edge's own wavevector, the next band lies 0.06 eV lower. Among the states within 0.1 eV of the edge, that vertical distance falls to zero."]}, "run_times": {"this_property": ["r²SCAN single point with band energies, 5 runs (48 atoms, 24 k-points): from 18 s (bands at 32 k-points) to 1.8 min (bands at 320 k-points) on 16 vCPUs (AMD EPYC), summing to 4.8 min.", "BoltzTraP2, band interpolation and Boltzmann transport (48 atoms, 5 bands, 309 irreducible k-points): 3 s on 4 vCPUs (AMD EPYC).", "Together these used 77 vCPU-minutes."]}}